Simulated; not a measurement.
{"formula": "TiMoB2", "space_group": "Amm2", "property": "orbital make-up of the electronic states", "method": {"name": "r²SCAN, with Löwdin's projections of the states", "program": "our DFT code", "known_error": "In our tests on 61 crystals, our DFT code and VASP agreed within 0.05 eV on a centre and 1 point on a share nine times in ten, but another choice of orbitals often changes a share by 10 to 60% of itself, and typically moves a centre by 0.1 eV, or by 0.3 for an early metal's d and 0.7 for a metal's p."}, "notes": ["Our DFT code projects the states on free atoms' orbitals, made orthogonal by Löwdin's method, and our own script averages over energy, so counts and shares are approximate.", "A shell's centre is the mean energy of the middle 80% of its filled states, over all its element's atoms, and its marks are the means around their 10% and 90% points. Its count includes its share of the bonds, so a formally empty shell has one too.", "Energies are from the Fermi level, and states are counted down to −17 eV. A shell may have gaps between its marks, so its centre is a mean and needn't be a level. Weight in a distant band can pull a mark far out, and the centre too.", "Densities of states are of both spins, and are converged to about 5%, except beside narrow peaks and in dips. Those at the Fermi level are averaged over about 0.1 eV, so beside a steep edge they take in its tail.", "The rest of the states lies in shells that aren't named, such as most elements' outer s, or in no orbital, as between the atoms. Most metals' empty p shells aren't projected on, so their neighbours' counts and shares take in part of that weight."], "values": {"filled_shells": {"Ti 3d": {"electrons_per_atom": 2.8, "centre_eV": -2.59, "lower_mark_eV": -6.3, "upper_mark_eV": -0.8}, "Mo 4d": {"electrons_per_atom": 5.2, "centre_eV": -3.18, "lower_mark_eV": -6.9, "upper_mark_eV": -1.0}, "B 2p": {"electrons_per_atom": 2.5, "centre_eV": -4.49, "lower_mark_eV": -8.7, "upper_mark_eV": -2.1}}, "states_at_the_fermi_level_per_eV_per_atom": 0.17, "mean_states_per_eV_per_atom_in_ranges_from_the_fermi_level": {"−1.5 to 0 eV": 0.31, "−0.3 to 0 eV": 0.16, "0 to 0.3 eV": 0.22, "0 to 1.5 eV": 0.38}, "shares_at_the_fermi_level_percent": {"Mo 4d": 52, "Ti 3d": 36, "B 2p": 10, "the rest": 3}, "states_at_the_fermi_level_per_eV_per_atom_of_its_element": {"Ti 3d": 0.25, "Mo 4d": 0.35, "B 2p": 0.033}}, "structure": {"cell": {"a": 3.075, "b": 3.167, "c": 8.426}, "sites": [["Ti", "2a", 0, 0, 0], ["Mo", "2b", 0.5, 0, 0.293], ["B", "2a", 0, 0, 0.7069], ["B", "2b", 0.5, 0, 0.5883]], "relaxed_in": "r²SCAN", "starting_structure": "a calculated one from the Materials Project"}, "ground_state": {"method": "r²SCAN", "program": "our DFT code", "energy_above_hull_meV_per_atom": 0, "magnetic_order": "none"}, "notes_on_the_results": {"notes": ["Within 1.5 eV of the Fermi level the density of states, per eV and atom and averaged over about 0.1 eV, is highest (0.57) at the lower end of that range. Within 1.5 eV of the Fermi level it is lowest (0.15) at −0.15 eV."]}, "run_times": {"this_property": ["Our DFT code, r²SCAN single point with density of states (4 atoms, 12×12×12 k-mesh, 10,164-point k-mesh for the density of states): 16 s on 16 vCPUs (AMD EPYC)."]}}